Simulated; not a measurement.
{"series": "added Cl, on bare Rh(100)", "what_changes": "the coverage", "about": "These values are gathered from the members' own records, and the series may have further members that aren't given here. A pair of members is compared in the methods that have both. The methods disagree on it if two put it in opposite orders, each by more than any stated margin, and it's otherwise too close to tell if one is within that margin. Signs are counted likewise. A percentage is null where the mean size is within the margin. Agreement between methods doesn't show that they're right.", "quantities": [{"quantity": "the mean energy of 1/2 Cl₂(g) → Cl(surface), in eV", "methods_and_checks": ["r²SCAN+rVV10, on the lowest structures that a search on learned potentials and DFT's relaxations found. A mean or a change counts from the starting surface. RPBE and rev-vdW-DF2 are single points on the r²SCAN+rVV10 structures and lattice, and of those only rev-vdW-DF2 has dispersion. The cell keeps the untreated lattice, so a modified layer can be strained. Energies have no zero-point, thermal or spin–orbit terms, and none is a barrier. Against measurements, r²SCAN+rVV10 overbound atoms on metals by a mean 12% of their bonds (28% for halogens), where RPBE erred by 5%, and its shifts of levels were off by 38%. Both missed our marks."], "members": [{"member": "0.9 per nm², or 1/16 for each (1×1) cell of the unreconstructed face", "note": "The added atoms lie on the surface, and break none of its back bonds. Its own record lists a doubt.", "r²SCAN+rVV10": -2.75, "RPBE": -1.84, "rev-vdW-DF2": -2.4}, {"member": "3.5 per nm², or 1/4 for each (1×1) cell of the unreconstructed face", "note": "The added atoms lie on the surface, and break none of its back bonds. Its own record lists a doubt.", "r²SCAN+rVV10": -2.72, "RPBE": -1.8, "rev-vdW-DF2": -2.37}, {"member": "7.0 per nm², or 1/2 for each (1×1) cell of the unreconstructed face", "note": "The added atoms lie on the surface, and break none of its back bonds. Its own record lists a doubt.", "r²SCAN+rVV10": -2.47, "RPBE": -1.55, "rev-vdW-DF2": -2.12}, {"member": "10.5 per nm², or 3/4 for each (1×1) cell of the unreconstructed face", "note": "The added atoms lie on the surface, and break none of its back bonds. Its own record lists a doubt.", "r²SCAN+rVV10": -2.04, "RPBE": -1.13, "rev-vdW-DF2": -1.75}, {"member": "13.9 per nm², or 1 for each (1×1) cell of the unreconstructed face", "note": "Back bonds broken in the cell: 16. Added atoms that lie beneath a neighbour: 5. Atoms other than H, N, O, S and halogens that lie over 1.2 Å from the starting places that they best match: 2 Rh (up to 5.6 Å; 2 lifted by over 1.5 Å, and at most 3.4). New bonds among the surface's own atoms: 1 Rh–Rh. Its own record lists a doubt.", "r²SCAN+rVV10": -1.68, "RPBE": -0.94, "rev-vdW-DF2": -1.44}, {"member": "20.9 per nm², or 3/2 for each (1×1) cell of the unreconstructed face", "note": "Back bonds broken in the cell: 37. Added atoms that lie beneath a neighbour: 10. Atoms other than H, N, O, S and halogens that lie over 1.2 Å from the starting places that they best match: 6 Rh (up to 6.2 Å; 5 lifted by over 1.5 Å, and at most 4.7). Its own record lists a doubt.", "r²SCAN+rVV10": -1.42, "RPBE": -0.73, "rev-vdW-DF2": -1.2}], "agreement": {"margin": 0.03, "all methods": {"on_each_member's_sign": {"agree": 6, "disagree": 0}, "on_each_pair's_order": {"agree": 14, "disagree": 0, "too_close_to_tell": 1}}, "RPBE against r²SCAN+rVV10": {"on_each_member's_sign": {"agree": 6, "disagree": 0}, "on_each_pair's_order": {"agree": 14, "disagree": 0, "too_close_to_tell": 1}, "mean_difference": 0.848, "mean_absolute_difference_as_percent_of_the_mean_size": 38.9, "mean_absolute_difference_in_changes_between_members_as_percent_of_their_mean_size": 16.6}, "rev-vdW-DF2 against r²SCAN+rVV10": {"on_each_member's_sign": {"agree": 6, "disagree": 0}, "on_each_pair's_order": {"agree": 14, "disagree": 0, "too_close_to_tell": 1}, "mean_difference": 0.3, "mean_absolute_difference_as_percent_of_the_mean_size": 13.8, "mean_absolute_difference_in_changes_between_members_as_percent_of_their_mean_size": 10.2}}}, {"quantity": "the change of the work function, in eV", "methods_and_checks": [{"for": ["0.9 per nm², or 1/16 for each (1×1) cell of the unreconstructed face", "3.5 per nm², or 1/4 for each (1×1) cell of the unreconstructed face", "7.0 per nm², or 1/2 for each (1×1) cell of the unreconstructed face", "10.5 per nm², or 3/4 for each (1×1) cell of the unreconstructed face"], "about": "r²SCAN+rVV10, on the lowest structures that a search on learned potentials and DFT's relaxations found. A mean or a change counts from the starting surface. RPBE and rev-vdW-DF2 are single points on the r²SCAN+rVV10 structures and lattice, and of those only rev-vdW-DF2 has dispersion. The cell keeps the untreated lattice, so a modified layer can be strained. Energies have no zero-point, thermal or spin–orbit terms, and none is a barrier. Against measurements, r²SCAN+rVV10 overbound atoms on metals by a mean 12% of their bonds (28% for halogens), where RPBE erred by 5%, and its shifts of levels were off by 38%. Both missed our marks."}, {"for": ["13.9 per nm², or 1 for each (1×1) cell of the unreconstructed face", "20.9 per nm², or 3/2 for each (1×1) cell of the unreconstructed face"], "about": "r²SCAN+rVV10, on the lowest structures that a search on learned potentials and DFT's relaxations found. A mean or a change counts from the starting surface. RPBE and rev-vdW-DF2 are single points on the r²SCAN+rVV10 structures and lattice, and of those only rev-vdW-DF2 has dispersion. The cell keeps the untreated lattice, so a modified layer can be strained. Energies have no zero-point, thermal or spin–orbit terms, and none is a barrier. Against measurements, r²SCAN+rVV10 overbound atoms on metals by a mean 12% of their bonds (28% for halogens), where RPBE erred by 5%, and its shifts of levels were off by 38%. Both missed our marks. A rebuilt layer's shift of levels depends on the structure that its search ended in, which all the methods share. In 76 such layers a second search moved it by a mean 22% (0.24 eV) in r²SCAN+rVV10, and by up to 2 eV, with a change of sign. It moved 78 plain overlayers' shifts by a mean 4%, and seven of those by 0.05 to 0.5 eV."}], "members": [{"member": "0.9 per nm², or 1/16 for each (1×1) cell of the unreconstructed face", "note": "Its own record lists a doubt.", "r²SCAN+rVV10": -0.04, "RPBE": -0.04, "rev-vdW-DF2": -0.07}, {"member": "3.5 per nm², or 1/4 for each (1×1) cell of the unreconstructed face", "note": "Its own record lists a doubt.", "r²SCAN+rVV10": -0.22, "RPBE": -0.21, "rev-vdW-DF2": -0.3}, {"member": "7.0 per nm², or 1/2 for each (1×1) cell of the unreconstructed face", "note": "Its own record lists a doubt.", "r²SCAN+rVV10": -0.38, "RPBE": -0.34, "rev-vdW-DF2": -0.48}, {"member": "10.5 per nm², or 3/4 for each (1×1) cell of the unreconstructed face", "note": "Its own record lists a doubt.", "r²SCAN+rVV10": 0.4, "RPBE": 0.37, "rev-vdW-DF2": 0.22}, {"member": "13.9 per nm², or 1 for each (1×1) cell of the unreconstructed face", "note": "Its own record lists a doubt.", "r²SCAN+rVV10": 1.71, "RPBE": 1.65, "rev-vdW-DF2": 1.43}, {"member": "20.9 per nm², or 3/2 for each (1×1) cell of the unreconstructed face", "note": "Its own record lists a doubt.", "r²SCAN+rVV10": 1.41, "RPBE": 1.34, "rev-vdW-DF2": 1.15}], "agreement": {"margin": 0.03, "all methods": {"on_each_member's_sign": {"agree": 6, "disagree": 0}, "on_each_pair's_order": {"agree": 15, "disagree": 0}}, "RPBE against r²SCAN+rVV10": {"on_each_member's_sign": {"agree": 6, "disagree": 0}, "on_each_pair's_order": {"agree": 15, "disagree": 0}, "mean_difference": -0.0183, "mean_absolute_difference_as_percent_of_the_mean_size": 5.0, "mean_absolute_difference_in_changes_between_members_as_percent_of_their_mean_size": 5.0}, "rev-vdW-DF2 against r²SCAN+rVV10": {"on_each_member's_sign": {"agree": 6, "disagree": 0}, "on_each_pair's_order": {"agree": 15, "disagree": 0}, "mean_difference": -0.155, "mean_absolute_difference_as_percent_of_the_mean_size": 22.4, "mean_absolute_difference_in_changes_between_members_as_percent_of_their_mean_size": 11.9}}}, {"quantity": "the energy to take off Rh(g), in eV", "methods_and_checks": ["r²SCAN+rVV10. Each value is one local removal from the lowest structure that a search found, with ligands from within 5 Å. What stays behind was only relaxed, so a value is an upper bound, and can jump by several eV between members with the atom that was within reach and how well its hole heals. All the methods share those structures, so their agreement doesn't make such a jump a trend in etching. None has been checked against a measurement. RPBE and rev-vdW-DF2 are single points on the r²SCAN+rVV10 structures and lattice, and of those only rev-vdW-DF2 has dispersion. The cell keeps the untreated lattice, so a modified layer can be strained. Energies have no zero-point, thermal or spin–orbit terms, and none is a barrier."], "members": [{"member": "0.9 per nm², or 1/16 for each (1×1) cell of the unreconstructed face", "note": "Bonds cut: 8 Rh–Rh and 1 Rh–Cl. Its own record lists a doubt.", "r²SCAN+rVV10": 6.3, "RPBE": 5.27, "rev-vdW-DF2": 6.6}, {"member": "3.5 per nm², or 1/4 for each (1×1) cell of the unreconstructed face", "note": "Bonds cut: 8 Rh–Rh and 1 Rh–Cl. Its own record lists a doubt.", "r²SCAN+rVV10": 6.23, "RPBE": 5.16, "rev-vdW-DF2": 6.52}, {"member": "7.0 per nm², or 1/2 for each (1×1) cell of the unreconstructed face", "note": "Bonds cut: 8 Rh–Rh and 2 Rh–Cl. Its own record lists a doubt.", "r²SCAN+rVV10": 5.78, "RPBE": 4.69, "rev-vdW-DF2": 6.06}, {"member": "10.5 per nm², or 3/4 for each (1×1) cell of the unreconstructed face", "note": "Bonds cut: 8 Rh–Rh and 2 Rh–Cl. Its own record lists a doubt.", "r²SCAN+rVV10": 6.01, "RPBE": 4.92, "rev-vdW-DF2": 6.27}], "agreement": {"margin": 0.03, "all methods": {"on_each_member's_sign": {"agree": 4, "disagree": 0}, "on_each_pair's_order": {"agree": 6, "disagree": 0}}, "RPBE against r²SCAN+rVV10": {"on_each_member's_sign": {"agree": 4, "disagree": 0}, "on_each_pair's_order": {"agree": 6, "disagree": 0}, "mean_difference": -1.07, "mean_absolute_difference_as_percent_of_the_mean_size": 17.6, "mean_absolute_difference_in_changes_between_members_as_percent_of_their_mean_size": 11.2}, "rev-vdW-DF2 against r²SCAN+rVV10": {"on_each_member's_sign": {"agree": 4, "disagree": 0}, "on_each_pair's_order": {"agree": 6, "disagree": 0}, "mean_difference": 0.282, "mean_absolute_difference_as_percent_of_the_mean_size": 4.6, "mean_absolute_difference_in_changes_between_members_as_percent_of_their_mean_size": 7.3}}}, {"quantity": "the energy to take off RhCl₃(g), in eV", "methods_and_checks": ["r²SCAN+rVV10. Each value is one local removal from the lowest structure that a search found, with ligands from within 5 Å. What stays behind was only relaxed, so a value is an upper bound, and can jump by several eV between members with the atom that was within reach and how well its hole heals. All the methods share those structures, so their agreement doesn't make such a jump a trend in etching. None has been checked against a measurement. RPBE and rev-vdW-DF2 are single points on the r²SCAN+rVV10 structures and lattice, and of those only rev-vdW-DF2 has dispersion. The cell keeps the untreated lattice, so a modified layer can be strained. Energies have no zero-point, thermal or spin–orbit terms, and none is a barrier."], "members": [{"member": "3.5 per nm², or 1/4 for each (1×1) cell of the unreconstructed face", "note": "Bonds cut: 8 Rh–Rh and 11 Rh–Cl. It had 1 of its 3 ligands, and took 2 from other atoms. With the rest in its lowest known form it would be 8.36 eV in r²SCAN+rVV10, by a run with a doubt. Its own record lists a doubt.", "r²SCAN+rVV10": 8.54, "RPBE": 5.42, "rev-vdW-DF2": 7.83}, {"member": "7.0 per nm², or 1/2 for each (1×1) cell of the unreconstructed face", "note": "Bonds cut: 10 Rh–Cl and 8 Rh–Rh. It had 2 of its 3 ligands, and took 1 from other atoms. Its own record lists a doubt.", "r²SCAN+rVV10": 7.08, "RPBE": 3.84, "rev-vdW-DF2": 6.41}, {"member": "10.5 per nm², or 3/4 for each (1×1) cell of the unreconstructed face", "note": "Bonds cut: 8 Rh–Rh and 10 Rh–Cl. It had 2 of its 3 ligands, but by the net change it left 1 of those behind, and took 2 from other atoms. Its own record lists a doubt.", "r²SCAN+rVV10": 4.06, "RPBE": 0.47, "rev-vdW-DF2": 3.6}, {"member": "13.9 per nm², or 1 for each (1×1) cell of the unreconstructed face", "note": "Bonds cut: 1 Rh–Rh and 5 Rh–Cl. It had 3 of its 3 ligands already. Its own record lists a doubt.", "r²SCAN+rVV10": 3.34, "RPBE": 1.35, "rev-vdW-DF2": 3.1}, {"member": "20.9 per nm², or 3/2 for each (1×1) cell of the unreconstructed face", "note": "Bonds cut: 4 Rh–Cl. It had 3 of its 3 ligands already. Its own record lists a doubt.", "r²SCAN+rVV10": 3.65, "RPBE": 1.5, "rev-vdW-DF2": 3.52}], "agreement": {"margin": 0.03, "all methods": {"on_each_member's_sign": {"agree": 5, "disagree": 0}, "on_each_pair's_order": {"agree": 8, "disagree": 2}}, "RPBE against r²SCAN+rVV10": {"on_each_member's_sign": {"agree": 5, "disagree": 0}, "on_each_pair's_order": {"agree": 8, "disagree": 2}, "mean_difference": -2.82, "mean_absolute_difference_as_percent_of_the_mean_size": 52.8, "mean_absolute_difference_in_changes_between_members_as_percent_of_their_mean_size": 31.0}, "rev-vdW-DF2 against r²SCAN+rVV10": {"on_each_member's_sign": {"agree": 5, "disagree": 0}, "on_each_pair's_order": {"agree": 10, "disagree": 0}, "mean_difference": -0.442, "mean_absolute_difference_as_percent_of_the_mean_size": 8.3, "mean_absolute_difference_in_changes_between_members_as_percent_of_their_mean_size": 11.5}}}]}